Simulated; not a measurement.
{"formula": "ScSbSe3", "space_group": "R3m", "property": "Seebeck coefficient against doping and temperature", "of": {"carriers": "holes"}, "method": {"name": "Boltzmann equation at a constant relaxation time, on HSE06's bands with spin–orbit coupling, as our own script fitted them to its levels and r²SCAN's", "program": "The DFT code and BoltzTraP2 26.3.1", "known_error": "In our tests on 16 doped crystals with gaps under 1 eV in r²SCAN, it missed 66 measured coefficients by 20 μV/K in the median, and nine in ten by under 70. Our checks add no k-points between the lines that a note describes, so a value can occasionally be off by several times what they show, above all where many bands cross near an edge, as in a supercell."}, "notes": ["Each mass is that of one parabolic band with as many holes and the same conductivity or Seebeck coefficient. Those are of the holes alone, and count the undoped crystal's own among them.", "The values without an axis are for grains of all orientations side by side.", "While one sign of carrier conducts, the coefficient depends on how the relaxation time changes with energy, and not on its length. The second set of values has scattering in proportion to the density of states, which in doped crystals missed measurements by more, nearly always falling short, and sometimes had the wrong sign.", "The highest power factor is sought among the dopings of 10¹⁷ to 10²¹ per cm³ that give the coefficient the carriers' own sign, and leave the Fermi level within 0.5 eV of the gap.", "Doping only moves the Fermi level in the static crystal's bands, which is crude at 10²¹ per cm³. Phonon drag and polarons are left out, and whether the crystal can be so doped or so heated isn't calculated.", "The remaining notes are on the crystal's structure and ground state.", "Without spin–orbit coupling, a narrow gap in r²SCAN+rVV10 of a compound of Sb, Te, Hg or Tl can be too wide as well as too narrow.", "With spin–orbit coupling a gap in r²SCAN+rVV10 is usually too narrow, so it needn't be nearer the real one than the gap without."], "caution": "Some of these results are doubtful; see the notes after them.", "structure": {"cell": {"a": 3.935, "c": 28.501}, "sites": [["Sc", "3a", 0, 0, 0], ["Sb", "3a", 0, 0, 0.2031], ["Se", "3a", 0, 0, 0.38], ["Se", "3a", 0, 0, 0.6077], ["Se", "3a", 0, 0, 0.8157]], "relaxed_in": "r²SCAN+rVV10", "starting_structure": "a calculated one, made by putting other elements into a structure from the Materials Project or the Crystallography Open Database and relaxing it with the learned potential PET-OMat"}, "values": {"net_doping_per_cm3": [1e+18, 1e+19, 1e+20, 1e+21], "seebeck_coefficient_microvolt_per_K": {"300 K": [426, 233, 88, 21], "600 K": [525, 329, 152, 38], "900 K": [562, 385, 198, 55]}, "seebeck_coefficient_with_scattering_by_density_of_states_microvolt_per_K": {"300 K": [384, 187, 55, -1], "600 K": [466, 271, 104, 13], "900 K": [502, 324, 143, 26]}, "seebeck_coefficient_by_axis_microvolt_per_K": {"a": {"300 K": [437, 244, 98, 28], "600 K": [542, 346, 167, 50], "900 K": [572, 404, 216, 67]}, "c": {"300 K": [415, 222, 75, -4], "600 K": [505, 309, 131, 0], "900 K": [548, 357, 169, 9]}}, "conductivity_over_relaxation_time_1e18_per_ohm_m_s": {"300 K": [0.057, 0.57, 5.5, 43], "600 K": [0.055, 0.55, 5.4, 42], "900 K": [0.055, 0.53, 5.2, 40]}, "conductivity_over_relaxation_time_by_axis_1e18_per_ohm_m_s": {"a": {"300 K": [0.041, 0.42, 4.6, 50], "600 K": [0.045, 0.45, 4.8, 49], "900 K": [0.049, 0.47, 4.8, 47]}, "c": {"300 K": [0.089, 0.87, 7.3, 30], "600 K": [0.076, 0.75, 6.7, 28], "900 K": [0.067, 0.65, 5.9, 26]}}, "undoped_seebeck_coefficient_microvolt_per_K": {"600 K": null, "900 K": 123}, "undoped_seebeck_coefficient_with_scattering_by_density_of_states_microvolt_per_K": {"600 K": null, "900 K": null}, "undoped_seebeck_coefficient_by_axis_microvolt_per_K": {"a": {"600 K": null, "900 K": null}, "c": {"600 K": 615, "900 K": 481}}, "undoped_conductivity_over_relaxation_time_1e18_per_ohm_m_s": {"600 K": 0.00029, "900 K": 0.012}, "undoped_conductivity_over_relaxation_time_by_axis_1e18_per_ohm_m_s": {"a": {"600 K": 0.00029, "900 K": 0.013}, "c": {"600 K": 0.00028, "900 K": 0.011}}, "undoped_carriers_of_each_sign_per_cm3": {"600 K": 3000000000000000.0, "900 K": 1.4e+17}, "fermi_level_below_the_valence_band_top_eV": {"300 K": [-0.07, 0.0, 0.11, 0.47], "600 K": [-0.19, -0.07, 0.09, 0.46], "900 K": [-0.33, -0.15, 0.06, 0.45]}, "conductivity_mass_in_electron_masses": {"300 K": [0.49, 0.49, 0.51, 0.65], "600 K": [0.51, 0.51, 0.52, 0.67], "900 K": [0.53, 0.53, 0.54, 0.7]}, "seebeck_mass_in_electron_masses": {"300 K": [0.59, 0.59, 0.67, 0.68], "600 K": [0.64, 0.64, 0.67, 0.64], "900 K": [0.66, 0.66, 0.68, 0.62]}, "highest_power_factor_over_relaxation_time_1e10_W_per_m_K2_s": {"300 K": 4.3, "600 K": 13, "900 K": 22}, "doping_at_that_power_factor_per_cm3": {"300 K": 7e+19, "600 K": 2e+20, "900 K": 2e+20}, "seebeck_coefficient_at_that_power_factor_microvolt_per_K": {"300 K": 103, "600 K": 126, "900 K": 141}, "gap_of_these_bands_eV": 0.98}, "ground_state": {"method": "r²SCAN+rVV10", "program": "dft", "energy_above_hull_meV_per_atom": 41, "magnetic_order": "none"}, "notes_on_the_results": {"notes": ["The bands are r²SCAN's, corrected by a fit to HSE06's own levels at 44 k-points. Near the edges the fit misses a point that is left out of it by about 7 meV, on average.", "The bands have a gap of 0.98 eV, against a gap of 0.84 eV in r²SCAN with spin–orbit coupling.", "Within 0.3 eV of their top, the valence bands have maxima at a point near k = (0.03, 0.02, 1.48) (one valley, in one spin–orbit branch). Here k is in the reciprocal axes of the conventional cell. Valleys with a barrier of under 15 meV between them count as one. Where the coupling parts the spins, a valley that is named for a point may lie beside it. Where two bands cross, the interpolation can make the crossing look like a valley.", "The sums count the calculated bands' states within 1.2 eV of the band edges, with BoltzTraP2's limit on the Fermi function's argument (fd._FD_XMAX) set to 60. For the second set, our script finds the mean squared velocity at each energy in bins of 0.005 meV, on up to eight randomly shifted k-meshes.", "BoltzTraP2 interpolated the bands from 877 k-points that symmetry leaves distinct, and misses further points near the edges by about 1 meV. The crystal's lattice planes lie up to 9.5 Å apart, so each k-point near a band edge was put on a line of 16 across the zone, at right angles to those planes. As a check, the sums were repeated with lines of half as many, and with a Fourier series that is smoother from one line to the next, each time with other random shifts. That changes the given tables of Seebeck coefficients and conductivities by 4% or less, with a coefficient's size taken as at least 86 μV/K and at most 500. Any that it changes by over 5%, or doesn't give, is null, as is an axis's coefficient wherever its conductivity is. So is any mass or power factor that rests on one, or itself changes by over 10%, or whose best doping isn't settled.", "The undoped crystal's own electrons and holes change the coefficient by 10 μV/K or more up to 10¹⁸ per cm³ at 900 K, and the second set's often at heavier doping and lower temperature too. Those values hang on the gap, and on giving electrons and holes the same relaxation time.", "The undoped values hang on the gap, and the coefficient above all on the assumption that electrons and holes have the same relaxation time. At 600 K they hold only for a perfect crystal, since a real one's defects can outnumber so few carriers. At 300 K so few carriers cross the gap that they aren't given.", "The remaining notes are on the crystal's structure and ground state.", "Another structure of this formula, one from Alexandria in space group P2_1/m, lies 14 meV per atom below the crystal."]}, "run_times": {"this_property": ["r²SCAN single point, 2 runs (5 atoms): 6 s (100 k-points) and 7 s (392 k-points) on 4 vCPUs (AMD EPYC).", "r²SCAN single point with band energies, 4 runs (5 atoms, 100 k-points): from 7 s (bands at 60 k-points) to 9 s (bands at 19 k-points) on 4 vCPUs (AMD EPYC), summing to 31 s.", "r²SCAN+SOC single point with band energies, 7 runs (5 atoms, 100 k-points): from 15 s (bands at 48 k-points) to 56 s (bands at 175 k-points) on 16 vCPUs, summing to 4.5 min.", "r²SCAN+SOC single point with band energies, 2 runs (5 atoms, 100 k-points, bands at 8 k-points): 9 to 15 s each on 4 vCPUs (Intel Xeon).", "Gaussian-process model of a hybrid's correction to the bands, 3 runs: 1 to 2 s each on 4 vCPUs (Intel Xeon), summing to 4 s.", "HSE06+SOC single point with band energies, 2 runs (5 atoms, 49 k-points, light settings): 85 s (bands at 20 k-points) and 1.9 min (bands at 16 k-points) on 16 vCPUs (AMD EPYC).", "BoltzTraP2, band interpolation and Boltzmann transport, 3 runs (5 atoms, 12 bands): from 51 s to 1.7 min (both of those: 877 irreducible k-points) on 4 vCPUs (AMD EPYC), summing to 4.0 min.", "BoltzTraP2, band interpolation and search for valleys (5 atoms, 12 bands, 182 irreducible k-points): 14 s on 4 vCPUs (AMD EPYC).", "Together these used 2.4 vCPU-hours."]}}